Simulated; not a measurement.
{"formula": "U3ScSb5", "space_group": "P6_3/mcm", "property": "orbital make-up of the electronic states", "method": {"name": "r²SCAN+rVV10, with Löwdin's projections of the states", "program": "our DFT code", "known_error": "In our tests on 61 crystals, our DFT code and VASP agreed within 0.05 eV on a centre and 1 point on a share nine times in ten, but another choice of orbitals often changes a share by 10 to 60% of itself, and typically moves a centre by 0.1 eV, or by 0.3 for an early metal's d and 0.7 for a metal's p."}, "notes": ["Our DFT code projects the states on free atoms' orbitals, made orthogonal by Löwdin's method, and our own script averages over energy, so counts and shares are approximate.", "A shell's centre is the mean energy of the middle 80% of its filled states, over all its element's atoms, and its marks are the means around their 10% and 90% points. Its count includes its share of the bonds, so a formally empty shell has one too.", "Energies are from the Fermi level, and states are counted down to −12 eV, or −17 for U 6d, Sc 3d, Sb 5s and Sb 5p. A shell may have gaps between its marks, so its centre is a mean and needn't be a level. Weight in a distant band can pull a mark far out, and the centre too.", "In reality the 5f states of U are much changed by spin–orbit coupling and by correlation, which are left out, so their figures are only a rough guide.", "Densities of states are of both spins, and are converged to about 5%, except beside narrow peaks and in dips. Those at the Fermi level are averaged over about 0.1 eV, so beside a steep edge they take in its tail.", "The rest of the states lies in shells that aren't named, such as most elements' outer s, or in no orbital, as between the atoms. Most metals' empty p shells aren't projected on, so their neighbours' counts and shares take in part of that weight.", "The d shells of U and Sc are wide enough to take in part of the neighbours' states, so their weight in the filled states and at the Fermi level can be too high.", "These states are calculated without spin–orbit coupling, which would split Sb 5p.", "The remaining notes are on the crystal's structure and ground state.", "A partly filled 5f shell has several states in r²SCAN, and a calculation can end in one that is up to 0.1 eV per atom above the lowest, with another gap and another ranking of the magnetic orders. In our tests, r²SCAN's volumes for metals with moments on uranium ran from 4% too small to 7% too large.", "DFT can miss strong correlation in the 5f bands of uranium, so the real states at the Fermi level may be quite different.", "r²SCAN+rVV10 can give a metal moments that are too large, or that the real one lacks, and can choose the wrong order."], "caution": "The crystal's structure or ground state is in some doubt; see the notes after the results.", "structure": {"cell": {"a": 9.294, "c": 6.244}, "sites": [["U", "6g", 0.3865, 0, 0.25], ["Sc", "2b", 0, 0, 0], ["Sb", "4d", "1/3", "2/3", 0], ["Sb", "6g", 0.7334, 0, 0.25]], "relaxed_in": "r²SCAN+rVV10", "starting_structure": "a measured one from the Crystallography Open Database"}, "values": {"filled_shells": {"U 6d": {"electrons_per_atom": 2.6, "centre_eV": null, "lower_mark_eV": null, "upper_mark_eV": -1.0}, "U 5f": {"electrons_per_atom": 3.0, "centre_eV": -0.83, "lower_mark_eV": -2.1, "upper_mark_eV": -0.3}, "Sc 3d": {"electrons_per_atom": 1.9, "centre_eV": -2.2, "lower_mark_eV": -6.2, "upper_mark_eV": -0.5}, "Sb 5s": {"electrons_per_atom": 1.5, "centre_eV": -9.54, "lower_mark_eV": -10.7, "upper_mark_eV": -6.7}, "Sb 5p": {"electrons_per_atom": 3.4, "centre_eV": -2.85, "lower_mark_eV": -4.9, "upper_mark_eV": -1.1}}, "states_at_the_fermi_level_per_eV_per_atom": 0.59, "mean_states_per_eV_per_atom_in_ranges_from_the_fermi_level": {"−1.5 to 0 eV": 0.95, "−0.3 to 0 eV": 0.53, "0 to 0.3 eV": 0.61, "0 to 1.5 eV": 1.34}, "shares_at_the_fermi_level_percent": {"U 5f": 54, "Sb 5p": 20, "Sc 3d": 11, "U 6d": 10, "Sb 5s": 1, "the rest": 3}, "states_at_the_fermi_level_per_eV_per_atom_of_its_element": {"U 6d": 0.18, "U 5f": 0.95, "Sc 3d": 0.58, "Sb 5s": 0.015, "Sb 5p": 0.22}}, "ground_state": {"method": "r²SCAN+rVV10", "program": "our DFT code", "energy_above_hull_meV_per_atom": 0, "magnetic_order": "ferromagnetic", "kind_of_order_is_decided_in_this_method": false}, "notes_on_the_results": {"notes": ["Part of U 6d lies far down, among the s bands, which pull its lower mark down to −9.4 eV, and can pull its centre too, which comes out at −3.48 eV, so neither is given as a value.", "Within 1.5 eV of the Fermi level the density of states, per eV and atom and averaged over about 0.1 eV, is highest (2.26) at +1.40 eV. Within 1.5 eV of the Fermi level it is lowest (0.51) at −0.15 eV.", "The remaining notes are on the crystal's structure and ground state.", "The ground state's moments on uranium are the spins alone, without the orbital moments that spin–orbit coupling brings. The real moments on uranium, and their order, may be quite different, and in many such metals they vanish.", "The magnetic order is undecided, since the lowest states are too close to rank with confidence."]}, "run_times": {"this_property": ["Our DFT code, r²SCAN+rVV10 single point with density of states (18 atoms, 150 k-points, 704-point k-mesh for the density of states, spin-polarised): 2.1 min on 16 vCPUs (AMD EPYC)."]}}